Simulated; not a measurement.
{"series": "H₂ molecules in amorphous In–Ga–Zn oxide (In:Ga:Zn = 3:2:1)", "what_changes": "the site", "about": "These values are gathered from the members' own records, and the series may have further members that aren't given here. A pair of members is compared in the methods that have both. The methods disagree on it if two put it in opposite orders, each by more than any stated margin, and it's otherwise too close to tell if one is within that margin. Signs are counted likewise. A percentage is null where the mean size is within the margin. Agreement between methods doesn't show that they're right.", "quantities": [{"quantity": "the formation energy at charge 0, where H₂ stays whole, in eV", "methods_and_checks": ["Plane-wave PAW DFT, in periodic amorphous cells of about 72 metal atoms that a learned potential quenched and r²SCAN relaxed. r²SCAN found the structures, and the hybrids are single points there. DD-PBE0 has 1/ε∞ of exact exchange, and HISS is a double range-separated hybrid. \"HSE06, relaxed\" is no single point, but has each structure converged again in HSE06. At each charge DFT relaxed starting structures about the site, and for a full shell that stayed there a learned potential proposed more. The lowest form at the site was taken, which needn't be the lowest in the cell. Where hops were searched, it then settled, step by step, into any lower minimum that it reaches with its electrons kept, either over less than 0.2 eV or, if that minimum is no hop away, by a way no higher than its lowest hop. Values are for the settled form unless they say otherwise. Only intact H₂ was searched, and a split pair may lie lower. Its turning is treated as a harmonic vibration, which is crude in a wide void. A formation energy has the Fermi level at the conduction edge, counts O from ½O₂ and H from ½H₂ at rest, and has Kumagai and Oba's correction for a charge's images. A level (q/q′) is the Fermi level at which those charges tie. Levels are counted from the same method's conduction edge in the perfect cell, with its atoms at rest, so a negative one is in the gap and a positive one in the band. A site that has no such form, as one that traps nothing, has no value. From each method's conduction edge, 29 levels lay on average 0.57 eV higher in r²SCAN than in the RPA with G₀W₀'s edge, and 0.40 higher in HSE06 (19 and 14% of G₀W₀'s gap). DD-PBE0's and HISS's differed from the RPA's by 2 and 5% of it (root mean squares), though their gaps are 17% wider. In a larger sample r²SCAN's offset from the RPA was about 60% greater in Ga₂O₃ than in In-rich films, and HSE06's 35% (from seven and eight levels), so both probably understate a fall in levels with Ga. Shallow forms may ionise in a larger cell, and are commonest in films with little Ga. We found no measured energy of H₂ in such a film, so that is unchecked. In crystalline ZnO, r²SCAN's harmonic H–H stretch was 1.4% under the one that measured lines imply."], "members": [{"member": "cell 1, site 126", "r²SCAN": 0.19, "HSE06": 0.27, "DD-PBE0": 0.25, "HISS": 0.17, "HSE06, relaxed": 0.27}, {"member": "cell 2, site 89", "r²SCAN": -0.01, "HSE06": 0.08, "DD-PBE0": 0.07, "HISS": 0.03, "HSE06, relaxed": 0.08}, {"member": "cell 3, site 88", "r²SCAN": 0.16, "HSE06": 0.26, "DD-PBE0": 0.25, "HISS": 0.18, "HSE06, relaxed": 0.27}, {"member": "cell 4, site 107", "r²SCAN": 0.05, "HSE06": 0.17, "DD-PBE0": 0.15, "HISS": 0.11, "HSE06, relaxed": 0.17}, {"member": "cell 5, site 151", "r²SCAN": 0.15, "HSE06": 0.29, "DD-PBE0": 0.28, "HISS": 0.25, "HSE06, relaxed": 0.29}, {"member": "cell 6, site 107", "r²SCAN": 0.23, "HSE06": 0.36, "DD-PBE0": 0.35, "HISS": 0.31, "HSE06, relaxed": 0.36}, {"member": "cell 7, site 144", "r²SCAN": 0.32, "HSE06": 0.43, "DD-PBE0": 0.42, "HISS": 0.38, "HSE06, relaxed": 0.43}, {"member": "cell 8, site 127", "r²SCAN": 0.33, "HSE06": 0.42, "DD-PBE0": 0.4, "HISS": 0.32, "HSE06, relaxed": 0.42}], "agreement": {"margin": 0.05, "all methods": {"on_each_member's_sign": {"agree": 6, "disagree": 0, "too_close_to_tell": 2}, "on_each_pair's_order": {"agree": 22, "disagree": 0, "too_close_to_tell": 6}}, "HSE06 against r²SCAN": {"on_each_member's_sign": {"agree": 6, "disagree": 0, "too_close_to_tell": 2}, "on_each_pair's_order": {"agree": 23, "disagree": 0, "too_close_to_tell": 5}, "mean_difference": 0.107, "mean_absolute_difference_as_percent_of_the_mean_size": 59.7, "mean_absolute_difference_in_changes_between_members_as_percent_of_their_mean_size": 18.0}, "DD-PBE0 against r²SCAN": {"on_each_member's_sign": {"agree": 6, "disagree": 0, "too_close_to_tell": 2}, "on_each_pair's_order": {"agree": 22, "disagree": 0, "too_close_to_tell": 6}, "mean_difference": 0.0938, "mean_absolute_difference_as_percent_of_the_mean_size": 52.1, "mean_absolute_difference_in_changes_between_members_as_percent_of_their_mean_size": 20.3}, "HISS against r²SCAN": {"on_each_member's_sign": {"agree": 6, "disagree": 0, "too_close_to_tell": 2}, "on_each_pair's_order": {"agree": 22, "disagree": 0, "too_close_to_tell": 6}, "mean_difference": 0.0412, "mean_absolute_difference_as_percent_of_the_mean_size": 27.1, "mean_absolute_difference_in_changes_between_members_as_percent_of_their_mean_size": 35.8}, "HSE06, relaxed against r²SCAN": {"on_each_member's_sign": {"agree": 6, "disagree": 0, "too_close_to_tell": 2}, "on_each_pair's_order": {"agree": 23, "disagree": 0, "too_close_to_tell": 5}, "mean_difference": 0.109, "mean_absolute_difference_as_percent_of_the_mean_size": 60.4, "mean_absolute_difference_in_changes_between_members_as_percent_of_their_mean_size": 17.7}}}, {"quantity": "the barrier of the lowest hop found at charge 0 (from H₂ to one H on metal and a hydroxyl), in eV", "methods_and_checks": ["Plane-wave PAW DFT, in periodic amorphous cells of about 72 metal atoms that a learned potential quenched and r²SCAN relaxed. r²SCAN found the structures, and the hybrids are single points there. DD-PBE0 has 1/ε∞ of exact exchange, and HISS is a double range-separated hybrid. \"HSE06, relaxed\" is no single point, but has each structure converged again in HSE06. At each charge DFT relaxed starting structures about the site, and for a full shell that stayed there a learned potential proposed more. The lowest form at the site was taken, which needn't be the lowest in the cell. Where hops were searched, it then settled, step by step, into any lower minimum that it reaches with its electrons kept, either over less than 0.2 eV or, if that minimum is no hop away, by a way no higher than its lowest hop. Values are for the settled form unless they say otherwise. Only intact H₂ was searched, and a split pair may lie lower. Its turning is treated as a harmonic vibration, which is crude in a wide void. A hop moves an O or H by over 1.5 Å to another site, or changes what an H is bonded to. It keeps any trapped electrons at every minimum and saddle on its way, and in r²SCAN has a barrier back of at least 0.15 eV. Its barrier is r²SCAN's highest saddle over the start, with no zero-point energy or correction for images. Where it has several, those within 0.1 eV of that one were tested too, and some lower ones, as where its prefactor is large. Its rate adds the waiting time over any of them that lengthens the wait by a quarter or more in some method. An untested one may still be the slowest. A rate is along that one way, and counts no time in any minimum but the start. A hop's end may fall further. A single hop may be undone, so these aren't the activation energies of diffusion. A hop is a site's lowest of its sort in r²SCAN, even where the defect would sooner ionise. A site has no value where none of that sort was converged, and may have none where its search suggests a lower one, so those that have one needn't be typical. Nor has it one in a method in which the hop is shallow, with a filled level at its start or a counted saddle over the conduction edge or within 0.3 eV of it. Against the RPA at the same structures, 36 barriers of defects with H were on average 12% lower in r²SCAN, and 7 to 8% in HSE06 and DD-PBE0, while HISS's scattered by 12%. For 24 of bare vacancies, the root mean square difference was 5% in HSE06 and DD-PBE0, 10% in r²SCAN and 14% in HISS. Converged again in cells eight times as large, in r²SCAN at the lower cutoff, 61 barriers moved by 0.10 eV (root mean square; 12% of their mean), and most where the defect rearranges the film widely. Nine more had saddles whose filled level lay over r²SCAN's conduction edge or within 0.3 eV of it, and at least four of those ionised. Even with their electrons kept at the defect, the nine fell by 25% on average (17% in HSE06 at those structures), and two by over 75%. We found no measured barrier or rate that is known to be this defect's, so these values are unchecked. Models of films' anneals and transistors' drift that were built on like calculations have missed their tests against measurements."], "members": [{"member": "cell 1, site 126", "r²SCAN": 0.53, "DD-PBE0": 0.59, "HISS": 0.71, "HSE06, relaxed": 0.6}, {"member": "cell 2, site 89", "r²SCAN": 0.42, "HSE06": 0.5, "DD-PBE0": 0.51, "HISS": 0.61, "HSE06, relaxed": 0.5}, {"member": "cell 3, site 88", "r²SCAN": 0.68}, {"member": "cell 4, site 107", "r²SCAN": 0.53, "HSE06": 0.47, "DD-PBE0": 0.47, "HISS": 0.49, "HSE06, relaxed": 0.48}, {"member": "cell 5, site 151", "r²SCAN": 0.24, "HSE06": 0.23, "DD-PBE0": 0.24, "HISS": 0.28, "HSE06, relaxed": 0.23}, {"member": "cell 6, site 107", "r²SCAN": 0.67, "HSE06": 0.71, "DD-PBE0": 0.73, "HISS": 0.83, "HSE06, relaxed": 0.72}, {"member": "cell 7, site 144", "r²SCAN": 0.65, "DD-PBE0": 0.64, "HISS": 0.67}, {"member": "cell 8, site 127", "r²SCAN": 0.73, "HSE06": 0.72, "DD-PBE0": 0.72, "HISS": 0.8, "HSE06, relaxed": 0.71}]}, {"quantity": "the barrier of the lowest hop found at charge 0 (H₂ moves to another place), in eV", "methods_and_checks": ["Plane-wave PAW DFT, in periodic amorphous cells of about 72 metal atoms that a learned potential quenched and r²SCAN relaxed. r²SCAN found the structures, and the hybrids are single points there. DD-PBE0 has 1/ε∞ of exact exchange, and HISS is a double range-separated hybrid. \"HSE06, relaxed\" is no single point, but has each structure converged again in HSE06. At each charge DFT relaxed starting structures about the site, and for a full shell that stayed there a learned potential proposed more. The lowest form at the site was taken, which needn't be the lowest in the cell. Where hops were searched, it then settled, step by step, into any lower minimum that it reaches with its electrons kept, either over less than 0.2 eV or, if that minimum is no hop away, by a way no higher than its lowest hop. Values are for the settled form unless they say otherwise. Only intact H₂ was searched, and a split pair may lie lower. Its turning is treated as a harmonic vibration, which is crude in a wide void. A hop moves an O or H by over 1.5 Å to another site, or changes what an H is bonded to. It keeps any trapped electrons at every minimum and saddle on its way, and in r²SCAN has a barrier back of at least 0.15 eV. Its barrier is r²SCAN's highest saddle over the start, with no zero-point energy or correction for images. Where it has several, those within 0.1 eV of that one were tested too, and some lower ones, as where its prefactor is large. Its rate adds the waiting time over any of them that lengthens the wait by a quarter or more in some method. An untested one may still be the slowest. A rate is along that one way, and counts no time in any minimum but the start. A hop's end may fall further. A single hop may be undone, so these aren't the activation energies of diffusion. A hop is a site's lowest of its sort in r²SCAN, even where the defect would sooner ionise. A site has no value where none of that sort was converged, and may have none where its search suggests a lower one, so those that have one needn't be typical. Nor has it one in a method in which the hop is shallow, with a filled level at its start or a counted saddle over the conduction edge or within 0.3 eV of it. Against the RPA at the same structures, 36 barriers of defects with H were on average 12% lower in r²SCAN, and 7 to 8% in HSE06 and DD-PBE0, while HISS's scattered by 12%. For 24 of bare vacancies, the root mean square difference was 5% in HSE06 and DD-PBE0, 10% in r²SCAN and 14% in HISS. Converged again in cells eight times as large, in r²SCAN at the lower cutoff, 61 barriers moved by 0.10 eV (root mean square; 12% of their mean), and most where the defect rearranges the film widely. Nine more had saddles whose filled level lay over r²SCAN's conduction edge or within 0.3 eV of it, and at least four of those ionised. Even with their electrons kept at the defect, the nine fell by 25% on average (17% in HSE06 at those structures), and two by over 75%. We found no measured barrier or rate that is known to be this defect's, so these values are unchecked. Models of films' anneals and transistors' drift that were built on like calculations have missed their tests against measurements."], "members": [{"member": "cell 1, site 126", "r²SCAN": 1.23, "HSE06": 1.27, "DD-PBE0": 1.27, "HISS": 1.3, "HSE06, relaxed": 1.27}, {"member": "cell 2, site 89", "r²SCAN": 1.37, "HSE06": 1.44, "DD-PBE0": 1.43, "HISS": 1.51, "HSE06, relaxed": 1.44}, {"member": "cell 3, site 88", "r²SCAN": 0.35, "HSE06": 0.32, "DD-PBE0": 0.32, "HISS": 0.31, "HSE06, relaxed": 0.32}, {"member": "cell 4, site 107", "r²SCAN": 0.77, "HSE06": 0.7, "DD-PBE0": 0.69, "HISS": 0.64, "HSE06, relaxed": 0.69}, {"member": "cell 5, site 151", "r²SCAN": 1.42, "HSE06": 1.28, "DD-PBE0": 1.27, "HISS": 1.17, "HSE06, relaxed": 1.27}, {"member": "cell 6, site 107", "r²SCAN": 0.78, "HSE06": 0.73, "DD-PBE0": 0.73, "HISS": 0.73, "HSE06, relaxed": 0.73}, {"member": "cell 7, site 144", "r²SCAN": 0.68, "DD-PBE0": 0.64, "HISS": 0.69}]}]}